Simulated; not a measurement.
{"formula": "FeNi5Pd2", "space_group": "I4/mmm", "property": "magnetocrystalline anisotropy and orbital moments", "method": {"name": "r²SCAN with spin–orbit coupling, in the projected form, by second variation, summed by tetrahedra", "program": "dft", "known_error": "On 20 ferromagnetic metals in our tests, given their measured structures and orders, it had the measured easy direction for 16 and the anisotropy constant within a factor of two for 10, but another order can reverse its sign. r²SCAN has no unique form for spins that can tilt. On 60 random magnets with small cells, in the DFT code but with smearing, older PAW data and coarser k-meshes, the spin–orbit part in its multicollinear form, which we trust less, differed from the projected form's by a median of 21%, and had the other sign for 6. In the projected form, second variation came within 10% of self-consistent runs for 56 of the 58 of those that had both."}, "notes": ["The anisotropy is for 0 K, and includes the dipolar energy. We haven't tested the orbital moments against measurements.", "An element's sites are numbered as they come in the structure.", "The remaining notes are on the crystal's structure and ground state.", "r²SCAN puts the magnetic metals Cr, Fe and Co too low in energy beside many of their compounds, so one that has been made can seem unstable, most of all where that element is among its competing phases.", "r²SCAN can give a metal moments that are too large, or that the real one lacks, and can choose the wrong order."], "structure": {"cell": {"a": 3.669, "c": 14.107}, "sites": [["Fe", "2a", 0, 0, 0], ["Ni", "2b", 0, 0, 0.5], ["Ni", "8g", 0, 0.5, 0.1159], ["Pd", "4e", 0, 0, 0.2524]], "relaxed_in": "r²SCAN", "starting_structure": "a calculated one from the Alexandria database"}, "values": {"anisotropy_constant_MJ_per_m3": -0.63, "anisotropy_energy_meV_per_magnetic_atom": -0.062, "easy_plane_at_right_angles_to": "c", "direction_is_clear_of_the_k_point_error": true, "field_that_turns_it_out_of_the_plane_T": 1.8, "spin_magnetisation_T": 0.88, "orbital_moments_μB": {"spins along c": {"Fe": 0.053, "Ni1": 0.043, "Ni2": 0.05, "Pd": 0.022}, "spins along a": {"Fe": 0.052, "Ni1": 0.041, "Ni2": 0.05, "Pd": 0.019}}}, "ground_state": {"method": "r²SCAN", "program": "dft", "energy_above_hull_meV_per_atom": 44, "magnetic_order": "ferromagnetic"}, "notes_on_the_results": {"notes": ["Spin–orbit coupling is added to the collinear state by second variation. In r²SCAN the spin moments within atomic spheres are Fe 3.18, Ni1 0.80, Ni2 0.83, Pd 0.19 μB. The magnetic atoms are taken to be those of Fe, Ni1 and Ni2.", "The spins lie in the plane at right angles to c. Along c they cost 0.062 meV per magnetic atom more, so K = −0.63 MJ/m³, to within about 0.07 from the k-points and how they are summed.", "In meV per magnetic atom, the energy along a less that along c is made of −0.048 from spin–orbit coupling in second variation with smearing, −0.005 from removing the smearing and −0.009 from the dipolar fields between the atoms (without a sample's shape). Half the change in each element's spin–orbit energy is Fe −0.003, Ni −0.061, Pd +0.019. That splits what two elements cause together equally between them, and would add up to the first part if second order were exact.", "Orbital moments are means over a site's atoms, projected on orthogonalised (Löwdin) atomic orbitals, in second variation, and positive where parallel to the atom's spin.", "As a magnet it has no easy axis, and so no magnetic hardness.", "The dipolar part is summed over the spin density of the run without spin–orbit coupling. It leaves out each atom's field on itself, taking an atom to be all the points that lie nearest to it.", "In its projected form, r²SCAN sees the spin density only along the direction that is being tested, so a tilt of the spins away from that direction has no exchange field.", "The finest k-mesh has 13,824 points. The directions' energies are summed on it by tetrahedra, which have no smearing but converge more slowly with the k-mesh. The density, the spin and orbital moments and the elements' shares have a Gaussian smearing of 0.1 eV. The PAW data and the cutoff, of 561 eV, are the defaults of the DFT code."]}, "run_times": {"this_property": ["r²SCAN single point (8 atoms, 512 k-points, spin-polarised): 25 s on 4 vCPUs (Intel Xeon).", "NumPy and SciPy, dipolar sum over the spin density: 4 s on 4 vCPUs (Intel Xeon).", "r²SCAN single point with force-theorem magnetic anisotropy, continued from the converged state, 3 runs (8 atoms, 512 k-points, spin-polarised): from 76 s to 8.1 min (13,824-point k-mesh for the non-self-consistent bands) on 4 vCPUs (Intel Xeon), summing to 13 min.", "Together these used 53 vCPU-minutes."]}}